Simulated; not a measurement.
{"formula": "Ba2B2O5", "space_group": "P2_1/c", "property": "refractive index and optical absorption", "method": {"name": "r²SCAN by independent particles, moved to HSE06's gap, without excitons, local fields, phonons or spin–orbit coupling", "program": "dft", "known_error": "In our tests on 54 crystals with direct gaps over 1.2 eV, it missed the refractive index measured below the gap by 3% on average, while Abbe numbers were about a quarter too high, and absorption near the edge was often only half the measured."}, "notes": ["The remaining notes are on the crystal's structure and ground state.", "The gap in r²SCAN is typically 20 to 30% too narrow, by our tests."], "values": {"refractive_index_at_long_wavelengths": 1.67, "electronic_permittivity": 2.78, "refractive_index_at_589_nm": 1.68, "refractive_index_at_589_nm_by_polarisation": {"along b": 1.66, "at 24° from a": 1.69, "at 39° from c": 1.7}, "birefringence_at_long_wavelengths": 0.043, "birefringence_at_589_nm": 0.046, "abbe_number": 56, "onset_of_direct_absorption_at_1_per_μm_eV": 6.0, "onset_above_band_gap_eV": 0.49, "onset_of_direct_absorption_at_10_per_μm_eV": 6.7, "direct_absorption_at_589_nm_per_μm": 0, "efficiency_of_an_ideal_solar_cell_0.5_μm_thick_by_direct_absorption_percent": 0.0}, "structure": {"cell": {"a": 10.67, "b": 4.251, "c": 13.24, "beta": 105.13}, "sites": [["Ba", "4e", 0.078, 0.224, 0.4101], ["Ba", "4e", 0.4011, 0.7456, 0.8616], ["B", "4e", 0.2035, 0.1775, 0.185], ["B", "4e", 0.3232, 0.6628, 0.5706], ["O", "4e", 0.0864, 0.216, 0.1154], ["O", "4e", 0.2235, 0.7201, 0.4854], ["O", "4e", 0.2328, 0.2287, 0.7868], ["O", "4e", 0.3086, 0.0178, 0.1578], ["O", "4e", 0.4474, 0.7447, 0.0778]], "relaxed_in": "r²SCAN", "starting_structure": "a calculated one from the Materials Project"}, "ground_state": {"method": "r²SCAN", "program": "dft", "energy_above_hull_meV_per_atom": 11, "magnetic_order": "none"}, "notes_on_the_results": {"notes": ["Every transition is moved up by 1.12 eV, which makes the least direct gap 5.53 eV, as in HSE06. The band gap in HSE06 is 5.51 eV, and without phonons nothing is absorbed between the two.", "The transition across r²SCAN's least direct gap, at Γ, is forbidden or nearly so: its Kane energy 2|p|²/m is under 0.01 eV. The first transition at that point whose mean Kane energy is 1 eV or more lies 2.69 eV higher.", "Direct absorption that is under 1 per μm, but can still matter in a thick piece, begins at the least direct gap of 5.53 eV.", "Some polarisation reaches 1 per μm at 5.91 eV, and at 6.28 eV all of them do, a spread of 0.37 eV. The first polarisation lies at 52° from a and the last perpendicular to the bc plane, 38° apart.", "Up to 13 eV, the mean ε₂, smoothed by 0.1 eV, has a peak of 3.2 at 11.1 eV.", "The onsets share the error of HSE06's gap. In our tests on crystals other than halides to which it gave 4 to 6 eV, HSE06 missed 14 measured band gaps by 0.4 eV on average, nearly always too narrow, and 28 edges of absorption by as much, either way.", "The remaining notes are on the crystal's structure and ground state.", "Another structure of this formula, one from the Materials Project in space group P2_1/c too but with its atoms arranged differently, lies 7 meV per atom below the crystal."]}, "run_times": {"this_property": ["HSE06 single point with band energies (36 atoms, 15 k-points, bands at 7 k-points): 32 s on 16 vCPUs (AMD EPYC).", "r²SCAN single point with independent-particle optics (36 atoms, 36 k-points, 270 bands, k·p interpolation between the k-points): 44 s on 16 vCPUs (AMD EPYC).", "r²SCAN single point with independent-particle optics (36 atoms, 36 k-points, 1 k-point for the optics, 106 empty bands): 22 s on 16 vCPUs (AMD EPYC).", "Together these used 26 vCPU-minutes."]}}